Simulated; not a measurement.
{"series": "NiH(tmeda)Cl* (tmeda is tetramethylethylenediamine, C6H16N2), on the clean faces of conductors", "what_changes": "the face", "about": "These values are gathered from the members' own records, and the series may have further members that aren't given here. A pair of members is compared in the methods that have both. The methods disagree on it if two put it in opposite orders, each by more than any stated margin, and it's otherwise too close to tell if one is within that margin. Signs are counted likewise. A percentage is null where the mean size is within the margin. Agreement between methods doesn't show that they're right.", "quantities": [{"quantity": "the energy of Ni(solid) + 6 CH4(g) + 2 NH3(g) + HCl(g) → NiH(tmeda)Cl* + 7 H2(g), in eV", "methods_and_checks": ["Plane-wave PAW DFT. rev-vdW-DF2 made the structures and vibrations, from starts that learned potentials proposed, and r²SCAN+rVV10, optB88-vdW and RPBE are single points on those structures. optB88-vdW is close kin to rev-vdW-DF2, so their agreement shows little, and RPBE has no dispersion, so it binds large fragments too weakly. A star marks what is adsorbed. Each fragment is alone in its cell on a clean face, where a film that grows is crowded and rough. Energies are electronic, with no zero-point energy unless they say so. Against 9 binding energies of H, O and small molecules on Ru, Rh and Ir, derived from measurements, the mean absolute error was 0.33 eV (29% of the mean size) in rev-vdW-DF2, 0.49 (43%) in r²SCAN+rVV10, 0.33 (29%) in optB88-vdW and 0.29 (25%) in RPBE. In rev-vdW-DF2, all of them were too strong. RPBE's error is mostly that of NH₃ and two alkanes, which it binds too weakly or not at all. In rev-vdW-DF2, 7 differences between them of over 0.2 eV (0.61 on average) were 25% off, and 100% had the right sign. So rev-vdW-DF2 missed our pass mark (0.2 eV and 25%, with differences under 50% off and 85% right in sign). Trends between faces are barely tested. No measured case had a halogen, a precursor or a large ligand, or was on Mo or a compound. In all 26 whole reactions that were checked against tabulated enthalpies (of metal halides, carbonyls and RuO₄), all four methods put the way from the gaseous precursor to the film too far uphill, by a mean 1.6 to 1.9 eV a molecule (47% to 57% of the mean size). Their spread doesn't show this error, and how it's shared among the steps is unknown."], "members": [{"member": "Ni(111)", "note": "In DFT 1 of its 3 starts didn't stay whole, and the lowest of those became NiH(tmeda)* + Cl*, so this minimum may be a high and short-lived one, whose energy is no guide to how strongly the face binds it.", "rev-vdW-DF2": 2.56, "r²SCAN+rVV10": 2.71, "optB88-vdW": 2.37, "RPBE": 6.19}, {"member": "NiAl(100)", "rev-vdW-DF2": 0.99, "r²SCAN+rVV10": 1.32, "optB88-vdW": 0.75, "RPBE": 4.32}, {"member": "NiAl(110)", "rev-vdW-DF2": 3.13, "r²SCAN+rVV10": 3.56, "optB88-vdW": 2.89, "RPBE": 6.36}], "agreement": {"margin": 0.05, "all methods but RPBE": {"on_each_member's_sign": {"agree": 3, "disagree": 0}, "on_each_pair's_order": {"agree": 3, "disagree": 0}}, "all methods": {"on_each_member's_sign": {"agree": 3, "disagree": 0}, "on_each_pair's_order": {"agree": 3, "disagree": 0}}, "r²SCAN+rVV10 against rev-vdW-DF2": {"on_each_member's_sign": {"agree": 3, "disagree": 0}, "on_each_pair's_order": {"agree": 3, "disagree": 0}, "mean_difference": 0.303, "mean_absolute_difference_as_percent_of_the_mean_size": 13.6, "mean_absolute_difference_in_changes_between_members_as_percent_of_their_mean_size": 13.1}, "optB88-vdW against rev-vdW-DF2": {"on_each_member's_sign": {"agree": 3, "disagree": 0}, "on_each_pair's_order": {"agree": 3, "disagree": 0}, "mean_difference": -0.223, "mean_absolute_difference_as_percent_of_the_mean_size": 10.0, "mean_absolute_difference_in_changes_between_members_as_percent_of_their_mean_size": 2.3}, "RPBE against rev-vdW-DF2": {"on_each_member's_sign": {"agree": 3, "disagree": 0}, "on_each_pair's_order": {"agree": 3, "disagree": 0}, "mean_difference": 3.4, "mean_absolute_difference_as_percent_of_the_mean_size": 152.5, "mean_absolute_difference_in_changes_between_members_as_percent_of_their_mean_size": 18.7}}}]}